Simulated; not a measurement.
{"formula": "TiSi2O6", "space_group": "Pbca", "property": "vacancy", "of": {"defect": "Ti vacancy", "charge": 0}, "method": {"name": "r²SCAN supercell, relaxed in a fixed cell", "program": "dft", "known_error": "In 25 pure metals the vacancy's energy was 0.3 eV from the measured one on average and up to 1.1 eV off, and five vacancies other than O's in compounds with a gap were 0.2 to 1.1 eV too low; no alloy or metallic compound was checked, and of magnetic compounds only two oxides, whose O vacancies were 0.3 and 0.9 eV too high."}, "notes": ["Only the neutral defect was calculated, though in a crystal with a gap a charged one may cost less.", "The remaining notes are on the crystal's structure and ground state.", "In a wide-gap oxide of Ti, V, Nb, Ta, Mo or W, the gap in r²SCAN is typically 0 to 15% below the measured edge of absorption, by our tests."], "caution": "The crystal's structure or ground state is in some doubt; see the notes after the results.", "values": {"formation_energy_with_its_atom_put_in_its_element_eV": null, "element_as": null, "change_of_net_moment_muB": null}, "structure": {"cell": {"a": 4.831, "b": 18.908, "c": 11.119}, "sites": [["Ti", "8c", 0.0188, 0.1257, 0.0108], ["Si", "8c", 0.1526, 0.7401, 0.8309], ["Si", "8c", 0.2815, 0.5074, 0.6705], ["O", "8c", 0.1071, 0.5124, 0.7954], ["O", "8c", 0.1912, 0.6839, 0.3964], ["O", "8c", 0.2023, 0.5724, 0.5829], ["O", "8c", 0.1707, 0.2331, 0.7071], ["O", "8c", 0.2442, 0.6779, 0.9221], ["O", "8c", 0.2181, 0.0672, 0.1051]], "relaxed_in": "r²SCAN", "starting_structure": "a calculated one from the Materials Project"}, "ground_state": {"method": "r²SCAN", "program": "dft", "energy_above_hull_meV_per_atom": 57, "magnetic_order": "none"}, "notes_on_the_results": {"notes": ["Its energy isn't settled. Of the 105 atoms over 5.0 Å away, it moves 4 by more than the 0.5 Å that is allowed. The largest such move is O's 0.62 Å, so the supercell may be too small for it, or the crystal unstable. In a supercell of 144 atoms that repeats every 9.7 Å, the calculation gave 15.77 eV for the vacancy, against ω-Ti (space group P6/mmm, lower in r²SCAN than its usual form). A lone vacancy's energy in this crystal may be very different, so nothing here counts as a value. A learned potential (PET-OMat) gave DFT its first guess. Ten further starting structures for DFT had a new bond or two between the vacancy's anions, or one anion moved into the empty site. Those gave no clearly lower form.", "The remaining notes are on the crystal's structure and ground state.", "The crystal's relaxation moved far from the starting structure.", "Another structure of this formula, one from the Materials Project in space group C2/c, lies 33 meV per atom below the crystal."]}, "run_times": {"this_property": ["Choice of a supercell: 2 s on 16 vCPUs (AMD EPYC).", "The learned potential PET-OMat, relaxations of a supercell with a vacancy (143 atoms, 1 defect position): 6.2 min on 16 vCPUs (AMD EPYC).", "r²SCAN relaxation in a fixed cell, 17 runs (4 k-points): from 85 s (143 atoms, 7 steps) to 8.5 min (143 atoms, spin-polarised, 15 steps) on 16 vCPUs, summing to 55 min.", "r²SCAN single point, 31 runs: from 25 s (72 atoms, 16 k-points) to 2.9 min (143 atoms, 4 k-points, spin-polarised) on 16 vCPUs, summing to 43 min.", "r²SCAN single point (72 atoms, 8 k-points): 38 s on 4 vCPUs (Intel Xeon).", "Together these used 28 vCPU-hours.", "Its runs, timed or not, include those on the perfect crystal, but not any shared ones behind its element's energy."]}}